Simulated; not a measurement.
{"formula": "K3Mo10O30", "space_group": "C2/m", "property": "sound speeds, the Debye temperature, and rough estimates of the thermal conductivity", "method": {"name": "Christoffel's equation for sound, starting from the crystal as relaxed in MS2", "program": "VASP 6.6.1", "in_general": "The elastic constants, from strained cells in the ground state's own method, give the speeds and the Debye temperature. Cahill's model gives the conductivity of a glass, and Slack's formula a rough one for the crystal, with no scattering calculated and the anharmonicity guessed from Poisson's ratio. In our test on 51 measured crystals, with r²SCAN's elastic constants, Slack's was typically off by a factor of 2.6, either way. The ground state's own program gives the stresses. Our own scripts fit the elastic constants to them, and apply the published formulas."}, "structure": {"cell": {"a": 18.578, "b": 7.541, "c": 10.054, "beta": 118.96}, "sites": [["K", "2a", 0, 0, 0], ["K", "4i", 0.3159, 0, 0.7759], ["Mo", "4i", 0.2757, 0, 0.3252], ["Mo", "8j", 0.0787, 0.2453, 0.4583], ["Mo", "8j", 0.1385, 0.2502, 0.846], ["O", "4e", 0.25, 0.25, 0], ["O", "4i", 0.0797, 0, 0.489], ["O", "4i", 0.1424, 0, 0.8302], ["O", "4i", 0.1824, 0, 0.1648], ["O", "4i", 0.2542, 0, 0.4726], ["O", "4i", 0.3445, 0, 0.1888], ["O", "4i", 0.4144, 0, 0.5067], ["O", "8j", 0.038, 0.2522, 0.6463], ["O", "8j", 0.0899, 0.2796, 0.9492], ["O", "8j", 0.0996, 0.2473, 0.3124], ["O", "8j", 0.1843, 0.2576, 0.6615]], "relaxed_in": "MS2", "starting_structure": "a measured one from the Crystallography Open Database"}, "values": {"longitudinal_sound_speed_of_a_polycrystal_in_km/s": null, "shear_sound_speed_of_a_polycrystal_in_km/s": null, "Debye_mean_of_the_sound_speeds_in_km/s": null, "highest_sound_speed_in_any_direction_in_km/s": null, "lowest_sound_speed_in_any_direction_in_km/s": null, "acoustic_impedance_of_a_polycrystal_in_MRayl": null, "Debye_temperature_from_the_elastic_constants_in_K": null, "least_lattice_thermal_conductivity_at_300_K_by_Cahill's_model_in_W/(m_K)": null, "lattice_thermal_conductivity_at_300_K_by_Slack's_formula_in_W/(m_K)": null}, "notes_on_the_results": {"notes": ["Sound, from the elastic constants by VASP's MS2: not settled, since a strained cell's calculation failed."]}, "run_times": {"this_calculation": ["The learned potential PET-OMat, finite-difference Hessian to precondition DFT's relaxation, 8 runs (43 atoms): 21 to 30 s each on 4 vCPUs (AMD EPYC), summing to 3.3 min.", "VASP, MS2 relaxation in a fixed cell for the elastic constants, 7 runs (43 atoms, 294 k-points): from 3.4 h (7 steps) to 11 h (9 steps) on 32 vCPUs, summing to 46 h.", "VASP, MS2 relaxation in a fixed cell for the elastic constants, unfinished (43 atoms, 294 k-points): 13 h on 32 vCPUs (AMD EPYC).", "Together these used 1884 vCPU-hours."]}}